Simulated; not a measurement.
{"formula": "Y4Co3Cu", "space_group": "Pmm2", "property": "magnetic moments under pressure", "method": {"name": "r²SCAN, from cells of slightly less and more volume with the shape and atoms relaxed, at 0 K", "program": "dft", "known_error": "In our tests of r²SCAN on three strongly magnetic metals, the net moment's fall with pressure was within 12% of the measured one in two of them, but three times too small in YFe₂, and in 29 crystals whose d ln m/d ln V was 1 or more, another meta-GGA found no magnetic order in half, and typically differed by a factor of two in the rest."}, "notes": ["The remaining notes are on the crystal's structure and ground state.", "r²SCAN puts the magnetic metals Cr, Fe and Co too low in energy beside many of their compounds, so one that has been made can seem unstable, most of all where that element is among its competing phases.", "r²SCAN can give a metal moments that are too large, or that the real one lacks, and can choose the wrong order."], "caution": "The crystal's structure or ground state is in some doubt; see the notes after the results.", "structure": {"cell": {"a": 3.92, "b": 4.054, "c": 10.605}, "sites": [["Y", "1a", 0, 0, 0], ["Y", "1b", 0, 0.5, 0.4975], ["Y", "1c", 0.5, 0, 0.2858], ["Y", "1d", 0.5, 0.5, 0.7797], ["Co", "1a", 0, 0, 0.6945], ["Co", "1b", 0, 0.5, 0.208], ["Co", "1c", 0.5, 0, 0.59], ["Cu", "1d", 0.5, 0.5, 0.0742]], "relaxed_in": "r²SCAN", "starting_structure": "a calculated one from the Alexandria database"}, "values": {"log_moment_slope_with_log_volume": 1.27, "hydrostatic_bulk_modulus_GPa": 66.8}, "ground_state": {"method": "r²SCAN", "program": "dft", "energy_above_hull_meV_per_atom": 54, "magnetic_order": "antiferromagnetic"}, "notes_on_the_results": {"notes": ["With 2% less and more volume (steps of 0.02 in ln V), and the shape and atoms relaxed, in the same magnetic order, the pressure changes by +1.40 and −1.27 GPa, which is a bulk modulus of 66.8 GPa. Each 1% of volume changes a by 0.23%, b by 0.21% and c by 0.55%.", "The integral of the spin density's size, which is 0.82 μB per atom, changes by −2.66% when squeezed and by +2.41% when stretched, so d ln m/d ln V is 1.27.", "The remaining notes are on the crystal's structure and ground state.", "In its magnetic order, a distortion shifts atoms by up to 0.03 Å, which is averaged out in the structure that is given."]}, "run_times": {"this_property": ["r²SCAN relaxation in a fixed cell, 9 runs (16 atoms, 264 k-points, spin-polarised): from 88 s to 6.8 min (both of those: 3 steps) on 16 vCPUs, summing to 25 min."]}}